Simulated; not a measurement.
{"formula": "Y2ScCrS6", "space_group": "P2_1/c", "property": "magnetic ordering temperature, exchange couplings and magnons", "method": {"name": "r²SCAN fit to collinear orders' energies, with a classical Monte Carlo", "program": "The DFT code and UppASD 6.0.2", "known_error": "On insulators in our tests, it came within a quarter of the measured ordering temperature for 8 of 17, and was mostly too high."}, "notes": ["These values belong to the calculated collinear order, which may well not be the real one, and another order would have others.", "The couplings are from the energies of collinear orders, with the relaxed crystal held. 17 runs were made, in cells of up to 40 atoms. The k-meshes have 12 to 24 points.", "The Curie–Weiss temperature is much rougher than an ordering temperature, and can have the wrong sign where couplings compete.", "A coupling's neighbours are the number of such pairs that an atom of its first site has, on average.", "With the same couplings, quantum spins S would have mean-field and Curie–Weiss temperatures (S + 1)/S times as large as these classical ones.", "For Cr, Mn, Fe and Ni, r²SCAN's couplings are about 1.2 to 2.2 times too strong (judging by Alaei et al., arXiv:2504.15764). Classical spins order too low, which partly hides that in the temperature.", "The remaining notes are on the crystal's structure and ground state.", "r²SCAN can choose the wrong magnetic order, or give one to a crystal that really has none."], "caution": "Some of these results are doubtful; see the notes after them.", "structure": {"cell": {"a": 6.299, "b": 6.89, "c": 11.112, "beta": 123.37}, "sites": [["Y", "4e", 0.2931, 0.1009, 0.7538], ["Sc", "2a", 0, 0, 0], ["Cr", "2d", 0.5, 0, 0.5], ["S", "4e", 0.1251, 0.0384, 0.2591], ["S", "4e", 0.2491, 0.6801, 0.0642], ["S", "4e", 0.3929, 0.1928, 0.0634]], "relaxed_in": "r²SCAN", "starting_structure": "a calculated one from the Alexandria database"}, "values": {"neel_temperature_K": null, "mean_field_temperature_K": null, "curie_weiss_temperature_K": -2.1, "model_keeps_the_order": null, "magnon_bandwidth_meV": null, "mean_spins_with_what_they_induce_μB": {"Cr": 3.0}, "chief_couplings": [{"pair": "Cr–Cr", "distance_Å": 6.3, "neighbours": 2, "spins": "opposed", "J_meV": -0.2}, {"pair": "Cr–Cr", "distance_Å": 6.54, "neighbours": 4, "spins": "half opposed", "J_meV": -0.19}, {"pair": "Cr–Cr", "distance_Å": 6.63, "neighbours": 4, "spins": "half opposed", "J_meV": -0.06}, {"pair": "Cr–Cr", "distance_Å": 6.89, "neighbours": 2, "spins": "parallel", "J_meV": 0.58}, {"pair": "Cr–Cr", "distance_Å": 9.28, "neighbours": 2, "spins": "parallel", "J_meV": 0.23}, {"pair": "Cr–Cr", "distance_Å": 9.34, "neighbours": 2, "spins": "opposed", "J_meV": -0.38}]}, "ground_state": {"method": "r²SCAN", "program": "dft", "energy_above_hull_meV_per_atom": 18, "magnetic_order": "antiferromagnetic"}, "notes_on_the_results": {"notes": ["Some of its fitted couplings may be false, so none of these values can be relied on.", "They are fitted to E = −Σ J e·e over pairs of unit vectors, so a positive J favours parallel spins. There are 6 couplings, out to 9.3 Å, which take in those of longer bonds. The fit misses the energies by 0.04 meV per spin, where those energies span 2.4 meV per spin. So large a misfit could hide weak couplings that matter, so the results are rough.", "All of one atom's couplings add up to: Cr +2.78 meV. In such a sum each counts as positive where it favours this order. In the model, parallel spins lie 1.7 meV per spin above this order, with the structure held.", "Cooled in UppASD, the model ends in a spiral or canted state, 0.08 meV per spin below this order. That gain is 5.5% of the cooled state's energy. In that state the Cr–Cr pairs at 6.54 Å that are parallel in this order have a mean cosine of −0.42, and the Cr–Cr pairs at 6.54 Å that are opposed in this order have a mean cosine of −0.42. The gain is under twice what the fit misses its own energies by, so it doesn't show which state is really lower.", "In a classical Monte Carlo (UppASD) the cooled state orders at 7.9 K, against 11 K in mean field. Since that state isn't the collinear order that was calculated, neither of its temperatures is given as a value. The order's stiffness depends on distant couplings, which stand in for all longer ones, so the Monte Carlo's figure is rough.", "The fit has strong couplings of opposite signs at about 9.3 Å. They may stand in for a longer bond that it lacks, in which case its ordering temperature and magnons may be far off.", "The remaining notes are on the crystal's structure and ground state.", "Without a U, the gap in r²SCAN of a compound with moments on an open d shell can be several times too narrow."]}, "run_times": {"this_property": ["r²SCAN single point, 16 runs (spin-polarised): from 10 s (20 atoms, 24 k-points) to 33 s (40 atoms, 12 k-points) on 16 vCPUs (AMD EPYC), summing to 5.5 min.", "r²SCAN single point (20 atoms, 24 k-points, spin-polarised): 28 s on 4 vCPUs (AMD EPYC).", "UppASD, classical Heisenberg Monte Carlo temperature scan with the model's ground state (4 spins and 32 couplings per cell, supercells of some thousands of spins): 52 s on 16 vCPUs (AMD EPYC).", "Together these used 1.7 vCPU-hours."]}}